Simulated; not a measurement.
{"formula": "BeCdSn2As4", "space_group": "I-4", "property": "point defect", "of": {"defect": "Sn on Cd's site"}, "method": {"name": "HSE06 supercell at one k-point, with the atoms held where r²SCAN+rVV10 left them after a search in PBEsol, and corrected for its size", "program": "VASP 6.6.1, with our DFT code for the band gap and the permittivities, and pydefect 0.10.1 for the correction"}, "notes": ["Only the nearest neighbours are listed, so longer bonds may be left out.", "A shallow level's depth isn't the hybrid's own, since the model takes its mass and permittivity from the study in r²SCAN.", "The remaining notes are on the crystal's structure and ground state.", "With spin–orbit coupling a gap in r²SCAN+rVV10 is usually too narrow, so it needn't be nearer the real one than the gap without."], "caution": "Some of these results are doubtful; see the notes after them.", "values": {"host_band_gap_eV": 0.83, "stable_charges": [2, 1, 0], "further_charges_may_be_stable": true, "transition_levels": [{"charges": "+2/+1", "above_valence_band_eV": 0.81, "below_conduction_band_eV": 0.02, "kind": "shallow donor"}, {"charges": "+1/0", "above_valence_band_eV": 0.83, "below_conduction_band_eV": 0.0, "kind": "shallow donor"}]}, "structure": {"cell": {"a": 5.817, "c": 11.733}, "sites": [["Be", "2a", 0, 0, 0], ["Cd", "2c", 0, 0.5, 0.25], ["Sn", "2b", 0, 0, 0.5], ["Sn", "2d", 0, 0.5, 0.75], ["As", "8g", 0.2238, 0.2248, 0.8854]], "relaxed_in": "r²SCAN+rVV10", "starting_structure": "a calculated one from the Open Quantum Materials Database"}, "ground_state": {"method": "r²SCAN+rVV10", "program": "our DFT code", "energy_above_hull_meV_per_atom": 22, "magnetic_order": "none"}, "notes_on_the_results": {"notes": ["Charges from +2 to 0 were calculated, in a supercell of 48 atoms whose images lie 10.9 Å apart. There, at one mean-value k-point, away from Γ, VASP relaxed ten defect structures with PBEsol, and then, with r²SCAN+rVV10, the best at each charge that the defect held. A relaxation stops, often at its first step in the second functional, once it is predicted to gain under 4 meV more in the first or 8 meV in the second, and that gain is counted. One that runs out of steps may have up to 50 meV left. The size correction (after Kumagai and Oba) uses a static permittivity of 13.9 to 14.1 by axis, from our DFT code's perturbation theory with r²SCAN. That functional gives this crystal a direct gap of only 0.51 eV, so the permittivity is a rough one, from a coarse k-mesh that avoids the points of high symmetry.", "VASP then ran HSE06 on three of the defect's structures and on the perfect cell, with the atoms held. Those are the states that were stable in r²SCAN or might become so, and the hybrid hasn't tested any other charge. The valence-band top is the perfect cell's highest level, moved by r²SCAN's step from its k-point to the true top, and the gap of 0.8 eV is HSE06's by our DFT code. These values leave out spin–orbit coupling, which narrows the ground state's gap by 0.10 eV.", "As the Fermi level rises through the gap, the defect's charge goes from +2 to +1, then 0. (+2/+1) is shallow: no deeper state of its electron was found, and a hydrogen-like model with a calculated band mass of 0.084 free-electron masses binds it by roughly 0.023 eV. (+1/0) is shallow: no deeper state of its electron was found, and a hydrogen-like model with a calculated band mass of 0.084 free-electron masses binds it by under 0.01 eV. No negative state was found to be stable in the gap.", "Counting from the valence-band top, the study from r²SCAN+rVV10's energies, in the same gap, has (+2/+1) shallow, about 0.023 eV from the conduction-band bottom by a hydrogen-like model; (+1/0) shallow, under 0.01 eV from the conduction-band bottom by a hydrogen-like model.", "At a charge of +2, it has 4 As at 2.62 Å, where Cd had 4 As at 2.61 Å.", "No run was made at a negative charge, since the search stops where PBEsol shows no level of the defect's own for more electrons, so such a state isn't ruled out.", "The remaining notes are on the crystal's structure and ground state.", "In r²SCAN+rVV10, a gap as narrow as this crystal's is often half the real one, or less."], "on_the_method": {"known_error": "This sort of defect wasn't checked systematically, but donors' levels deeper than 0.1 eV were 0.3 eV from measured ones on average, and anion vacancies' 0.5 eV."}}, "run_times": {"this_property": ["Our DFT code, r²SCAN single point, 2 runs (8 atoms): 9 s (4×4×4 k-mesh) and 15 s (200 k-points) on 4 vCPUs (AMD EPYC).", "Our DFT code, r²SCAN single point with band energies, 2 runs (8 atoms, 128 k-points): 10 s (bands at 3 k-points) and 24 s (bands at 97 k-points) on 4 vCPUs (AMD EPYC).", "Our DFT code, HSE06 single point with band energies (8 atoms, 75 k-points, bands at 1 k-point): 44 s on 16 vCPUs (AMD EPYC).", "Our DFT code, r²SCAN single point with band energies (8 atoms, 5×5×5 k-mesh, bands at 4 k-points): 15 s on 4 vCPUs (AMD EPYC).", "Our DFT code, r²SCAN DFPT permittivity and Born charges with their ground state (8 atoms, 4×4×4 k-mesh): 3.2 min on 16 vCPUs (AMD EPYC).", "Our DFT code, r²SCAN DFPT Γ-point phonons with their ground state (8 atoms, 4×4×4 k-mesh): 11 min on 16 vCPUs (AMD EPYC).", "pydefect, finite-size charge corrections, 9 runs: 2 to 3 s each on 4 vCPUs (AMD EPYC), summing to 19 s.", "Its runs, timed or not, include those on the perfect crystal, and the semilocal search for the defect's structures."]}}